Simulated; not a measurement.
{"formula": "AlMoO(PO4)2", "space_group": "P4/ncc", "property": "relaxed structure and formation energy", "method": {"name": "r²SCAN+U (U = 2.7 eV on Mo)", "program": "dft", "known_error": "On oxides and halides with a U in our tests, it missed measured formation enthalpies by 0.03 eV per atom and volumes by 1% on average. Its competing phases and elements may have used one too. Put on one zero, their energies agreed within 0.13 meV per atom in nine of ten, but about one magnetic run in fifty ended in another state."}, "notes": ["A learned potential took the relaxation's first steps, and DFT finished it. No distortion of lower symmetry was looked for, except any that an order of spins or orbitals brings, so the crystal may be unstable against one.", "The hull is built from a list of measured and predicted phases of these elements, in the same method. Most of those were relaxed by a learned potential and then loosely by DFT, which in a few left the potential's cell as it was.", "The energies of the metals with a U, and of O₂, F₂ and Cl₂, each have a shift that is fitted to measured formation enthalpies.", "A label such as O1 counts that element's sites, in the structure's order.", "The formation energy is relative to fcc Al, Mo's fitted energy, black P (measured enthalpies usually start from red P or else from white P, which lies higher) and O₂'s fitted energy.", "Our list of phases has no other structure of this formula, so none was compared.", "The gap in r²SCAN+U may be too narrow, but a U on Mo or W can also open a gap in a crystal that is really a metal.", "r²SCAN+U can choose the wrong magnetic order, or give one to a crystal that really has none.", "A U can give moments to a compound with one d electron that really has none, as it does the metal SrVO₃, and VO₂, whose ions really pair."], "caution": "Some of these results are doubtful; see the notes after them.", "structure": {"origin_choice": 2, "cell": {"a": 8.812, "c": 8.718}, "sites": [["Al", "4b", 0.75, 0.25, 0], ["Mo", "4c", 0.25, 0.25, 0.1708], ["P", "8f", 0.0651, 0.9349, 0.25], ["O", "4c", 0.25, 0.25, 0.4793], ["O", "16g", 0.085, 0.1067, 0.2265], ["O", "16g", 0.1178, 0.6512, 0.6084]], "relaxed_in": "r²SCAN+U (U = 2.7 eV on Mo)", "before_relaxation": {"source": "a measured one from the Crystallography Open Database", "space_group": "P4/ncc", "origin_choice": 2, "cell": {"a": 8.803, "c": 8.697}, "sites": [["Al", "4b", 0.75, 0.25, 0], ["Mo", "4c", 0.25, 0.25, 0.1775], ["P", "8f", 0.0651, 0.9349, 0.25], ["O", "4c", 0.25, 0.25, 0.4874], ["O", "16g", 0.0859, 0.1071, 0.2332], ["O", "16g", 0.1221, 0.6472, 0.6084]]}}, "values": {"formation_energy_eV_per_atom": -2.589, "energy_above_hull_meV_per_atom": 0, "band_gap_eV": 3.11, "gap_is_direct": false, "least_direct_gap_eV": 3.14, "density_g_per_cm3": 3.23, "volume_Å3_per_atom": 13.02, "magnetic_order": "antiferromagnetic", "kind_of_order_is_decided_in_this_method": true, "net_moment_μB_per_formula_unit": 0.0, "dimensions_of_bonding": 3, "is_polar": false, "nearest_neighbours_Å": {"P–O": 1.52, "Mo–O": 1.67, "Al–O": 1.73}, "neighbours": {"Al": "4 O at 1.73 Å [AlO₄ tetrahedron, angles 107 to 114°]", "Mo": "5 O (1 at 1.67 and 4 at 1.99 Å) [MoO₅ square pyramid]", "P": "4 O (2 at 1.52 and 2 at 1.54 Å)", "O1": "1 Mo at 1.67 Å", "O2": "1 P at 1.54 Å and 1 Mo at 1.99 Å (P–O–Mo 138°)", "O3": "1 P at 1.52 Å and 1 Al at 1.73 Å (P–O–Al 154°)"}, "lowest_mixture_of_other_formulas": [{"formula": "MoO(PO4)", "space_group": "P4/n", "share_of_atoms": 0.538, "formation_energy_eV_per_atom": -2.251, "structure_is_from": "the Materials Project"}, {"formula": "AlPO4", "space_group": "P3_221", "share_of_atoms": 0.462, "formation_energy_eV_per_atom": -2.959, "structure_is_from": "the Materials Project"}], "energy_above_that_mixture_meV_per_atom": -11}, "measured": ["Measured at an unlisted temperature: a = 8.803 Å and c = 8.697 Å (Leclaire et al., Zeitschrift für Kristallographie 190, 135, 1990; COD 1001414). The relaxed volume is 0.5% larger. In the measured cell, the relaxed fractional coordinates put every atom within 0.07 Å of its measured place.", "Measured: volume 12.96 Å³/atom (diffraction)."], "notes_on_the_results": {"notes": ["Through its 4 O, Al shares corners with 4 P. Through its 5 O, Mo shares corners with 4 P. Through its 4 O, P shares corners with 2 Al and 2 Mo.", "The relaxed crystal is itself among the listed phases, one from the Materials Project, and the Materials Project or the COD lists a sample in its space group.", "Occupations of the d shells' natural orbitals, out of 1 for each spin, with U = 2.7 eV on Mo: Mo, majority 0.98, 0.40, 0.37 × 2, 0.32 and minority 0.37, 0.32 × 3, 0.14.", "The electrons with a U may settle in several states, and this is the lowest that a search found in this cell.", "The band gap is indirect, from M to X. The least direct gap lies at X."]}, "run_times": {"relaxation_and_ground_state": ["The learned potential PET-MAD, first guess at the structure, which DFT may not use (52 atoms): 17 s on 4 vCPUs (Intel Xeon).", "r²SCAN+U single point, 14 runs (spin-polarised): from 13 s (52 atoms, 3×3×3 k-mesh) to 59 s (104 atoms, 8 k-points, light settings) on 16 vCPUs, summing to 6.3 min.", "r²SCAN+U single point (52 atoms, 3×3×3 k-mesh, light settings): 20 s on 4 vCPUs (AMD EPYC).", "r²SCAN+U search for the lowest filling of the orbitals, 2 runs (52 atoms, 4 k-points, spin-polarised, light settings): 57 to 79 s each on 4 vCPUs (AMD EPYC).", "r²SCAN+U relaxation (52 atoms, 3×3×3 k-mesh, spin-polarised, 7 steps): 39 s on 16 vCPUs (AMD EPYC).", "r²SCAN+U single point with band energies, 2 runs (52 atoms, 54 k-points, spin-polarised): 2.0 min (bands at 37 k-points) and 4.1 min (bands at 54 k-points) on 16 vCPUs.", "Together these used 3.7 vCPU-hours."]}}